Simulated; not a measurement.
{"formula": "In2AsP", "space_group": "I-42d", "property": "vacancy", "of": {"defect": "P vacancy", "charge": 0}, "method": {"name": "r²SCAN+rVV10 supercell, relaxed in a fixed cell", "program": "dft", "known_error": "In 25 pure metals the vacancy's energy was 0.3 eV from the measured one on average and up to 1.1 eV off, and five vacancies other than O's in compounds with a gap were 0.2 to 1.1 eV too low; no alloy or metallic compound was checked, and of magnetic compounds only two oxides, whose O vacancies were 0.3 and 0.9 eV too high."}, "notes": ["It is in a supercell of 64 atoms that repeats every 12.0 Å.", "In the compound the chemical potential of P is at most its element's, and wherever it is lower, the vacancy costs less by as much.", "Only the neutral defect was calculated, though in a crystal with a gap a charged one may cost less."], "caution": "Some of these results are doubtful; see the notes after them.", "structure": {"cell": {"a": 5.984, "c": 11.958}, "sites": [["In", "8d", 0.2606, 0.25, 0.125], ["As", "4a", 0, 0, 0], ["P", "4b", 0, 0, 0.5]], "relaxed_in": "r²SCAN+rVV10", "starting_structure": "a calculated one from the Alexandria database"}, "values": {"formation_energy_with_its_atom_put_in_its_element_eV": 2.88, "the_same_with_no_atom_moved_eV": 2.91, "element_as": "black P (space group Cmce; measured enthalpies usually start from red P or else from white P, which lies higher)", "change_of_net_moment_muB": 0.9}, "ground_state": {"method": "r²SCAN+rVV10", "program": "dft", "energy_above_hull_meV_per_atom": 2, "magnetic_order": "none"}, "notes_on_the_results": {"notes": ["In the unrelaxed cell, electrons or holes crowd the bands, for which our own rough estimate has taken 0.39 eV off. Without such corrections, relaxing gains 0.42 eV.", "Relaxing moves the nearest atoms: 4 In by 0.30 Å inwards on average. The distances that shorten by 0.4 Å or more, to under 3.6 Å, are 2 In–In from 4.14 to 3.35 Å.", "The crystal's gap in r²SCAN+rVV10 is 0.59 eV, and the vacancy leaves 1.0 electrons in it, about 0.3 eV above the valence band (from 0.0 to 0.9 eV in this cell).", "A learned potential (PET-OMat) gave DFT its first guess, and found no other low minimum by pushing the atoms around this vacancy. Also relaxed: the same site from the undistorted crystal, 0.03 eV higher (its largest move is In's 0.29 Å and its highest filled level lies about 0.7 eV above the valence band).", "The remaining notes are on the crystal's structure and ground state.", "At its size, the gap in r²SCAN+rVV10 is typically 20 to 40% too narrow, by our tests, and can be under half the real one."]}, "run_times": {"this_property": ["The learned potential PET-OMat, relaxations of a supercell with a vacancy (63 atoms, 1 defect position): 39 s on 16 vCPUs (AMD EPYC).", "r²SCAN+rVV10 relaxation in a fixed cell, 4 runs (9 k-points): from 40 s (64 atoms, 4 steps) to 86 s (63 atoms, spin-polarised, 4 steps) on 16 vCPUs (AMD EPYC), summing to 4.5 min.", "r²SCAN+rVV10 single point, 7 runs (63 atoms): from 45 s (9 k-points, spin-polarised) to 2.0 min (32 k-points, spin-polarised) on 16 vCPUs (AMD EPYC), summing to 7.4 min.", "r²SCAN+rVV10 single point, 2 runs (8 atoms): 9 s (72 k-points) and 15 s (256 k-points) on 4 vCPUs (AMD EPYC).", "Together these used 3.4 vCPU-hours.", "Its runs, timed or not, include those on the perfect crystal, but not any shared ones behind its element's energy."]}}